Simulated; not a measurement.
{"formula": "PbSe", "space_group": "Fm-3m", "property": "a first look at the mean thermal expansion and, from orthorhombic up, each axis's", "method": {"name": "quasi-harmonic phonons in a learned potential, starting from the crystal as relaxed in r²SCAN+rVV10", "program": "the learned potential PET-OMat", "settings": {"potential": "PET-OMat"}, "run_in": "PET-OMat", "by_quantity": ["bulk modulus: PET-OMat, Reuss's bound at 300 K, on a structure that the potential relaxed and DFT didn't", "Grüneisen parameter, linear thermal expansion: PET-OMat, quasi-harmonic to first order, on a structure that the potential relaxed and DFT didn't, at 300 K", "heat capacity: PET-OMat, quasi-harmonic to first order, at constant pressure, on a structure that the potential relaxed and DFT didn't, at 300 K"], "in_general": "The potential, not DFT, relaxes the crystal, whose phonons are calculated with it pulled and pushed. Grüneisen's relation gives the expansion, at the volume of 0 K. A potential's phonons can change erratically with strain. Which axis expands most is often wrong. The potential gives the forces and stresses. Our own scripts relax the crystal and take its compliance and force constants by finite differences, phonopy interpolates those, and the scripts sum over the modes.", "caveats": ["This first-order formula was chosen here over the full quasi-harmonic one because it matched measured expansions better, and this crystal may have been among those compared."]}, "notes": ["Thermal expansion, quasi-harmonic to first order, in the learned potential PET-OMat, which learned PBE. The potential itself relaxed the crystal, to 30.02 Å³ per atom, and every value here is for that structure, which DFT didn't relax. The phonons are on a dense mesh, with the crystal pulled and pushed a little. It leaves out electrons, spins, defects, melting and other changes of phase, and any anharmonicity beyond the modes' shift with strain."], "values": {"mean_linear_thermal_expansion_at_300_K_by_a_learned_potential_in_10⁻⁶/K": 24.8, "mean_linear_thermal_expansion_from_300_to_1000_K_by_a_learned_potential_in_10⁻⁶/K": null, "mean_Grüneisen_parameter_at_300_K_by_a_learned_potential": 2.48, "thermal_pressure_coefficient_at_300_K_by_a_learned_potential_in_MPa/K": 3.36, "Reuss_bulk_modulus_at_300_K_by_a_learned_potential_in_GPa": "42.9 (and 45.6 at 0 K without vibrations)", "heat_capacity_at_constant_pressure_at_300_K_by_a_learned_potential_in_J/(K·mol_of_atoms)": 26.0, "thermal_expansion_along_a_at_300_K_by_a_learned_potential_in_10⁻⁶/K": 24.8, "thermal_expansion_along_b_at_300_K_by_a_learned_potential_in_10⁻⁶/K": 24.8, "thermal_expansion_along_c_at_300_K_by_a_learned_potential_in_10⁻⁶/K": 24.8}, "structure": {"cell": {"a": 6.14}, "sites": [["Pb", "4a", 0, 0, 0], ["Se", "4b", 0.5, 0.5, 0.5]], "relaxed_in": "r²SCAN+rVV10", "starting_structure": "a measured one from the Crystallography Open Database"}, "notes_on_the_results": {"notes": ["At 300 K the mean linear coefficient is 24.8 × 10⁻⁶/K. The mean coefficient is 22.8 at 100 K, 24.5 at 200 K, 24.9 at 400 K, 25.0 at 500 K and 25.0 at 700 K. By 1000 K its mean length has changed by over 1.7%, beyond which this first-order theory isn't trusted. At face value, and if the crystal stays solid, it gives an average of 25.0 from 300 to 1000 K, which isn't counted as a result. The modes and the stiffness are kept as at 0 K, so a real crystal's coefficient usually rises further when hot.", "At 300 K the coefficient is the mean Grüneisen parameter, 2.48, times the heat capacity, 1.36 J/(K cm³), over three times the bulk modulus, 45.2 GPa by Reuss's bound, all at the volume that zero-point motion gives at 0 K. The first two multiply to the thermal pressure coefficient, by which the pressure rises at fixed volume: 3.36 MPa/K.", "The lowest third of the modes, at 40 cm⁻¹ on average and with 94% of their kinetic energy on Pb, have a Grüneisen parameter of 2.56, and add 8.6 × 10⁻⁶/K to the mean coefficient. For the middle third (53% on Se, and so perhaps on both sides of a gap in the spectrum) those are 2.89 and 9.7, and for the highest (114 cm⁻¹, 91% on Se) 1.97 and 6.5.", "Zero-point motion changes the static crystal's volume by +0.38%, and warming to 300 K by a further +1.92%. That takes the bulk modulus from the static crystal's 45.6 GPa to 42.9. The heat capacity at 300 K is 24.6 J/(K·mol of atoms) at constant volume, and 26.0 at constant pressure."]}, "run_times": {"this_calculation": ["The learned potential PET-OMat, relaxation (2 atoms): 11 s on 4 vCPUs (AMD EPYC).", "The learned potential PET-OMat, relaxation, and quasi-harmonic phonons in supercells (2-atom unit cell): 31 s on 4 vCPUs (AMD EPYC).", "Together these used 2.8 vCPU-minutes."]}}